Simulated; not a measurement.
{"formula": "Co4Ni7Pt", "space_group": "P-1", "property": "magnetocrystalline anisotropy and orbital moments", "method": {"name": "r²SCAN with spin–orbit coupling, in the projected form, by second variation, summed by tetrahedra, without the spins' canting", "program": "dft", "known_error": "On 20 ferromagnetic metals in our tests, given their measured structures and orders, it had the measured easy direction for 16 and the anisotropy constant within a factor of two for 10, but another order can reverse its sign. r²SCAN has no unique form for spins that can tilt. On 60 random magnets with small cells, in the DFT code but with smearing, older PAW data and coarser k-meshes, the spin–orbit part in its multicollinear form, which we trust less, differed from the projected form's by a median of 21%, and had the other sign for 6."}, "notes": ["The anisotropy field is 2K/M, the magnetic hardness is √(K/μ₀M²), and the bound on the energy product is for a coercivity as large as that field.", "The anisotropy is for 0 K, and includes the dipolar energy. We haven't tested the orbital moments against measurements.", "An element's sites are numbered as they come in the structure.", "The remaining notes are on the crystal's structure and ground state.", "r²SCAN puts the magnetic metals Cr, Fe and Co too low in energy beside many of their compounds, so one that has been made can seem unstable, most of all where that element is among its competing phases.", "r²SCAN can give a metal moments that are too large, or that the real one lacks, and can choose the wrong order."], "caution": "Some of these results are doubtful; see the notes after them.", "structure": {"cell": {"a": 4.284, "b": 5.062, "c": 6.554, "alpha": 78.9, "beta": 72.56, "gamma": 89.89}, "sites": [["Co", "2i", 0.0028, 0.6683, 0.3423], ["Co", "2i", 0.5002, 0.0841, 0.6624], ["Ni", "1a", 0, 0, 0], ["Ni", "2i", 0.0003, 0.8396, 0.6622], ["Ni", "2i", 0.4963, 0.4145, 0.3391], ["Ni", "2i", 0.4982, 0.76, 1], ["Pt", "1c", 0, 0.5, 0]], "relaxed_in": "r²SCAN", "starting_structure": "a calculated one from the Alexandria database"}, "values": {"anisotropy_constant_MJ_per_m3": 0.18, "anisotropy_energy_meV_per_magnetic_atom": 0.014, "easy_axis": "[−0.25 1 0.29]", "hard_axis": "[1 −0.16 0.38]", "direction_is_clear_of_the_k_point_error": true, "anisotropy_field_T": 0.39, "magnetic_hardness_parameter": 0.41, "bound_on_the_energy_product_kJ_per_m3": 236, "spin_magnetisation_T": 1.15, "orbital_moments_μB": {"spins along [−0.25 1 0.29]": {"Co1": 0.08, "Co2": 0.077, "Ni1": 0.049, "Ni2": 0.042, "Ni3": 0.046, "Ni4": 0.035, "Pt": 0.104}, "spins along [1 0.61 −0.87]": {"Co1": 0.082, "Co2": 0.08, "Ni1": 0.029, "Ni2": 0.048, "Ni3": 0.055, "Ni4": 0.038, "Pt": 0.102}}}, "ground_state": {"method": "r²SCAN", "program": "dft", "energy_above_hull_meV_per_atom": 23, "magnetic_order": "ferromagnetic"}, "notes_on_the_results": {"notes": ["Spin–orbit coupling is added to the collinear state by second variation. In r²SCAN the spin moments within atomic spheres are Co1 2.03, Co2 2.05, Ni1 0.76, Ni2 0.80, Ni3 0.81, Ni4 0.81, Pt 0.35 μB. The magnetic atoms are taken to be those of Co1, Co2, Ni1, Ni2, Ni3 and Ni4.", "The easiest direction is [−0.25 1 0.29]. Spins along [1 0.61 −0.87] cost 0.0135 meV per magnetic atom more, and along [1 −0.16 0.38], the hardest, 0.0950. The barrier between the first two is K = 0.179 MJ/m³, to within about 0.054 from the k-points and how they are summed.", "In meV per magnetic atom, the energy along [1 0.61 −0.87] less that along [−0.25 1 0.29] is made of +0.0133 from spin–orbit coupling in second variation with smearing, −0.0003 from removing the smearing and +0.0005 from the dipolar fields between the atoms (without a sample's shape). Half the change in each element's spin–orbit energy is Co −0.0376, Ni −0.0022, Pt +0.0478. That splits what two elements cause together equally between them, and would add up to the first part if second order were exact.", "Orbital moments are means over a site's atoms, projected on orthogonalised (Löwdin) atomic orbitals, in second variation, and positive where parallel to the atom's spin.", "The elements' parts nearly cancel, so second variation may be far off a self-consistent result.", "The dipolar part is summed over the spin density of the run without spin–orbit coupling. It leaves out each atom's field on itself, taking an atom to be all the points that lie nearest to it. With touching spheres as the atoms, it would be +0.0004 meV per magnetic atom, in place of +0.0005.", "In its projected form, r²SCAN sees the spin density only along the direction that is being tested, so a tilt of the spins away from that direction has no exchange field. Symmetry lets the spins cant when they lie along some of these directions. The projected form leaves out the energy of that canting, which can exceed the whole anisotropy, and reverse its sign.", "The finest k-mesh has 8,640 points. The directions' energies are summed on it by tetrahedra, which have no smearing but converge more slowly with the k-mesh. The density, the spin and orbital moments and the elements' shares have a Gaussian smearing of 0.1 eV. The PAW data and the cutoff, of 627 eV, are the defaults of the DFT code."]}, "run_times": {"this_property": ["r²SCAN single point (12 atoms, 320 k-points, spin-polarised): 39 s on 16 vCPUs (Intel Xeon).", "NumPy and SciPy, dipolar sum over the spin density: 4 s on 16 vCPUs (Intel Xeon).", "r²SCAN single point with force-theorem magnetic anisotropy, continued from the converged state, 2 runs (12 atoms, 320 k-points, spin-polarised): 8.8 min (2,560-point k-mesh for the non-self-consistent bands) and 25 min (8,640-point k-mesh for the non-self-consistent bands) on 16 vCPUs (Intel Xeon).", "Together these used 9.2 vCPU-hours."]}}